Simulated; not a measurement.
{"step": "CF3C(O)CC(CF)O* → CF3C(O)CCO* + CF*", "face": "Rh(100)", "about": "Part of a network of reactions for the thermal atomic layer deposition of Rh on itself. The slab was cut from the crystal at rev-vdW-DF2's lattice (a = 3.811 Å), and is 7.6 Å thick, with its lowest 60% of atoms held. In rev-vdW-DF2 its surface energy is 14% above that of the lowest face that was tried, (111). In rev-vdW-DF2's tests of this slab with Cl, CO and an adatom, a finer k-mesh than the energies' moved an energy of adsorption by up to 0.01 eV (0.6%), a wider cell (where the site was the same) by 0.007 eV (0.4%), and more held layers by 0.02 eV (1.1%), where the percentages are of those energies' mean size.", "method": "Plane-wave PAW DFT in our DFT code. rev-vdW-DF2 made the structures and vibrations, from starts that learned potentials proposed, and r²SCAN+rVV10, optB88-vdW and RPBE are single points on those structures. optB88-vdW is close kin to rev-vdW-DF2, so their agreement shows little, and RPBE has no dispersion, so it binds large fragments too weakly. A star marks what is adsorbed. Each fragment is alone in its cell on a clean face, where a film that grows is crowded and rough. Energies are electronic, with no zero-point energy unless they say so. The slab is Rh125, with its lowest 75 atoms held, in a cell of 1.82 nm² by 25 Å, with a dipole correction. Its k-mesh is 2×2 shifted for structures and 3×3 shifted for energies, which are extrapolated from a Gaussian smearing of 0.2 eV. Each energy had a search for lower electronic states. rev-vdW-DF2's also tested for a magnet, and the other methods have spin only where it found one. Wavenumbers are with the slab held still, so by the reduced mass the stretch of a bond to one of its atoms is too low, by up to about half where that atom is much the lighter. Reactants and products are each at their lowest found, and apart, from runs that aren't among those timed here. Atoms count as bonded within 1.22 times the sum of their covalent radii plus 0.1 Å, and hollows of different stacking aren't told apart.", "search": "The learned potential PET-MAD began 18 scans and 40 guesses with the bonds half made, and refined the lowest, which it also tried at 24 other places. Another learned potential climbed from 32 copies of the lowest tops. DFT tried 2 of the lowest paths, and a lower one may exist. Moves between sites and conformers are taken to be faster than the step. One calculator jumped between all these structures, which is the likely cause of any warning on its trajectory's energy.", "known_errors": ["Against 15 barriers of small molecules on Ru, Rh, Ir and NiAl, derived from measurements (three are those of functionals that match molecular beams, one of them RPBE), the mean absolute error was 0.41 eV (46% of the mean size) in rev-vdW-DF2, 0.50 (55%) in r²SCAN+rVV10, 0.35 (39%) in optB88-vdW and 0.16 (18%) in RPBE. On average rev-vdW-DF2 put the 7 from the gas 0.56 eV (77%) too low, the 5 splittings on the surface 0.29 eV (31%) too low and the 3 recombinations 0.28 eV (22%) too high. In rev-vdW-DF2, 29 differences between them of over 0.2 eV (0.87 on average) were 58% off, and 86% had the right sign. So rev-vdW-DF2 missed our pass mark (0.2 eV and 25%, with differences under 50% off and 85% right in sign). RPBE met it. Trends between faces are barely tested. No measured case had a halogen, a precursor or a large ligand, or was on Mo or a silicide.", "A random 162 steps were searched again on PET-MAD alone, about three times as hard and from another seed. In rev-vdW-DF2 its top was over 0.1 eV lower (about 14% of a typical barrier) in 24, and that much higher in 11. Only 10 of the lower ones were converged saddles that lead to the products, and those were at most 0.5 eV lower.", "As a test of the program alone, VASP made r²SCAN+rVV10 single points on the same structures for 1099 steps of smaller fragments without spin. Its barriers differed from our DFT code's by a mean 0.004 eV (0.6% of their mean size), and by at most 0.03."], "outcome": "The top is a saddle that was converged on DFT's forces, with a negative curvature along its mode. DFT relaxations from its two sides gave the structures before and after it. Those could stop at 0.05 eV/Å, so either may be a shelf and no true minimum.", "top_above_the_reactants_eV": {"rev-vdW-DF2": 0.87, "r²SCAN+rVV10": 0.91, "optB88-vdW": 0.88, "RPBE": 0.86, "range": "0.05 eV, 6% of their mean size (0.04 eV without RPBE)"}, "reaction_energy_eV": {"rev-vdW-DF2": -0.49, "r²SCAN+rVV10": -0.55, "optB88-vdW": -0.39, "RPBE": -0.45, "range": "0.16 eV, 34% of their mean size (0.16 eV without RPBE)", "signs": "agree"}, "rates": {"about": "By transition-state theory, at kT/h over the highest in free energy of the top and the two sides, with no tunnelling, diffusion or count of equivalent paths. Where two fragments meet, a constant is per site, and is to be multiplied by both coverages. The adsorbate's atoms vibrate harmonically on a rigid slab, with imaginary modes and those under 50 cm⁻¹ raised to that, which understates the entropy of what is loosely bound.", "°C": [200, 300, 400], "forward": {"rev-vdW-DF2_zero_point_change_to_the_top_eV": -0.07, "rev-vdW-DF2_prefactor_over_the_top_at_300_°C_per_s": "3.2e+13", "log10_rate_constant_per_s": {"rev-vdW-DF2": [4.9, 6.5, 7.6], "r²SCAN+rVV10": [4.5, 6.2, 7.3], "optB88-vdW": [4.8, 6.4, 7.5], "RPBE": [5.0, 6.5, 7.7], "range": [0.5, 0.3, 0.4], "range_without_RPBE": [0.4, 0.3, 0.3]}}, "backward": {"rev-vdW-DF2_zero_point_change_to_the_top_eV": 0.02, "rev-vdW-DF2_prefactor_over_the_top_at_300_°C_per_s": "6.5e+12", "log10_rate_constant_per_s": {"rev-vdW-DF2": [-1.9, 0.6, 2.5], "r²SCAN+rVV10": [-3.0, -0.2, 1.7], "optB88-vdW": [-1.0, 1.4, 3.1], "RPBE": [-1.4, 1.1, 2.8], "range": [2.0, 1.6, 1.4], "range_without_RPBE": [2.0, 1.6, 1.4]}}}, "in_rev-vdW-DF2": {"apart": {"CF3C(O)CC(CF)O*": "C to 2 Rh (×2); C to 1 Rh; O to 2 Rh", "CF*": "C to 4 Rh", "CF3C(O)CCO*": "C to 2 Rh (×2); C to 1 Rh; O to 2 Rh"}, "along_the_path": {"before": {"eV_against_the_top_on_the_structures_mesh": -0.87, "parting_C2–C3_Å": 1.52, "bonded": "C to 2 Rh (×2); C to 1 Rh; O to 2 Rh"}, "top": {"eV_against_the_top_on_the_structures_mesh": 0.0, "parting_C2–C3_Å": 2.18, "bonded": "C to 2 Rh (×2); C to 1 Rh; O to 2 Rh"}, "after": {"eV_against_the_top_on_the_structures_mesh": -1.01, "parting_C2–C3_Å": 3.52, "bonded": "C to 4 Rh; C to 2 Rh (×2); O to 2 Rh"}}, "at_the_top": {"bonds_to_the_slab_Å": {"C3–Rh(s)": [1.92, 1.92], "C5–Rh(s)": [2.02, 2.06], "C6–Rh(s)": [2.23], "O7–Rh(s)": [2.09, 2.19]}, "own_bonds_Å": {"O1–C2": 1.18, "C3–F4": 1.33, "C2–C5": 1.41, "C5–C6": 1.44, "C6–O7": 1.35, "C6–C8": 1.53, "C8–F9": 1.35, "C8–F10": 1.35, "C8–F11": 1.35}, "bader_charge_e": -0.98, "bader_charges_e": {"O1": -1.02, "C2": 0.98, "C3": 0.35, "F4": -0.63, "C5": -0.14, "C6": 0.55, "O7": -0.97, "C8": 1.77, "F9": -0.63, "F10": -0.63, "F11": -0.61}, "work_function_eV": {"clean": 5.37, "with_it": 5.65}, "d_band_centre_of_the_bonded_atoms_when_clean_eV": -1.69, "largest_move_of_a_slab_atom_Å": 0.15, "wavenumbers_cm-1": "390i 43 52 56 71 113 156 163 195 216 220 273 311 360 371 401 440 484 512 528 559 585 618 666 759 978 1062 1083 1107 1111 1185 1282 1877", "structure_Å": "O1 0.00 0.00 3.48; C2 0.33 -0.31 2.39; C3 0.74 1.60 1.41; F4 0.76 2.36 2.50; C5 0.62 -1.39 1.55; C6 1.33 -2.59 1.91; O7 0.85 -3.82 1.62; C8 2.23 -2.62 3.16; F9 2.84 -1.43 3.35; F10 3.18 -3.58 3.08; F11 1.48 -2.88 4.26; Rh(s) -0.66 1.24 0.14; Rh(s) 2.11 1.24 0.12; Rh(s) -0.71 -1.46 0.03; Rh(s) 2.13 -1.49 0.15; Rh(s) -0.65 -4.17 0.06; Rh(s) 2.16 -4.22 0.04"}}, "notes": ["Whatever has over nine atoms other than H is in a wider cell than the rest. Each energy is taken against its own cell's clean slab."], "run_times": ["a search for a fragment's poses with the learned potential PET-MAD (136 atoms): 1,987 s on 16 vCPUs (AMD EPYC).", "a search for a step's saddles with the learned potential PET-MAD (136 atoms): 1,851 s on 16 vCPUs (Intel Xeon).", "rev-vdW-DF2 search for a saddle and its ends in our DFT code, with the learned potential PET-MAD choosing the steps, 2 runs (136 atoms): 1,488 to 1,949 s each on 16 vCPUs (Intel Xeon).", "rev-vdW-DF2 relaxation of a slab in our DFT code (125 atoms): 209 s on 16 vCPUs (Intel Xeon).", "a run of our DFT code that needed more memory, 2 runs (125 to 136 atoms): 531 to 912 s each on 16 vCPUs (Intel Xeon).", "rev-vdW-DF2 single point on a slab in our DFT code, with a search for lower electronic states, 2 runs (125 to 136 atoms): 1,073 to 1,163 s each on 32 vCPUs (Intel Xeon).", "r²SCAN+rVV10 single point on a slab in our DFT code, with a search for lower electronic states, 2 runs (125 to 136 atoms): 513 to 561 s each on 16 vCPUs (AMD EPYC, Intel Xeon).", "optB88-vdW single point on a slab in our DFT code, with a search for lower electronic states, 2 runs (125 to 136 atoms): 151 to 352 s each on 16 vCPUs (AMD EPYC).", "RPBE single point on a slab in our DFT code, with a search for lower electronic states, 2 runs (125 to 136 atoms): 136 to 285 s each on 16 vCPUs (AMD EPYC, Intel Xeon).", "rev-vdW-DF2 single point on a slab in our DFT code, with a search for lower electronic states (125 atoms): 210 s on 16 vCPUs (Intel Xeon).", "searches for saddles and their ends with a learned potential, and not DFT (136 atoms): 21 s on one shared H100.", "rev-vdW-DF2 force constants of an adsorbate by finite differences in our DFT code, 2 runs (136 atoms): 1,672 to 2,070 s each on 16 vCPUs (AMD EPYC, Intel Xeon)."]}